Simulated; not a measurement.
{"formula": "Tm2SiO5", "space_group": "P2_1/c", "property": "orbital make-up of the electronic states", "method": {"name": "r²SCAN, with Löwdin's projections of the states", "program": "our DFT code", "known_error": "In our tests on 61 crystals, our DFT code and VASP agreed within 0.05 eV on a centre and 1 point on a share nine times in ten, but another choice of orbitals often changes a share by 10 to 60% of itself, and typically moves a centre by 0.1 eV, or by 0.3 for an early metal's d and 0.7 for a metal's p."}, "notes": ["Our DFT code projects the states on free atoms' orbitals, made orthogonal by Löwdin's method, and our own script averages over energy, so counts and shares are approximate.", "A shell's centre is the mean energy of the middle 80% of its filled states, over all its element's atoms, and its marks are the means around their 10% and 90% points. Its count includes its share of the bonds, so a formally empty shell has one too.", "What a shell has below the lowest energy that is counted, as in the 2s bands of N, O and F, is left out, so its count can be short.", "Energies are from the valence-band top, and states are counted down to −12 eV. A shell may have gaps between its marks, so its centre is a mean and needn't be a level. Weight in a distant band can pull a mark far out, and the centre too.", "The shares of the highest filled and the lowest empty state are means over any states that are degenerate with them. Those within 0.3 eV can differ, since a flatter band nearby can outweigh that state.", "The d shell of Tm is wide enough to take in part of the neighbours' states, so its weight in the filled states can be too high.", "The remaining notes are on the crystal's structure and ground state.", "A real form can lie above another if it is made at high pressure or temperature. DFT can also misrank two forms, as r²SCAN puts rutile above anatase, and hcp Co above bcc.", "Tm is calculated as trivalent, with its 4f electrons held in the core, so their moment and levels are left out. Its PAW file is pslibrary's, regenerated with an added f projector that was set by agreement with VASP.", "Tm's empty 4f level may really lie below the conduction band, and narrow the gap.", "The gap in r²SCAN is usually too narrow, unless a real 4f level lies inside it."], "caution": "Some of these results are doubtful; see the notes after them.", "structure": {"cell": {"a": 9.001, "b": 6.679, "c": 6.599, "beta": 103.45}, "sites": [["Tm", "4e", 0.031, 0.1211, 0.2315], ["Tm", "4e", 0.3623, 0.1404, 0.0296], ["Si", "4e", 0.2985, 0.5937, 0.0128], ["O", "4e", 0.1104, 0.1201, 0.931], ["O", "4e", 0.1141, 0.6416, 0.9837], ["O", "4e", 0.2888, 0.0654, 0.3176], ["O", "4e", 0.3644, 0.0597, 0.7028], ["O", "4e", 0.3975, 0.7076, 0.5106]], "relaxed_in": "r²SCAN", "starting_structure": "a measured one from the Crystallography Open Database"}, "values": {"filled_shells": {"Tm 5d": {"electrons_per_atom": 1.2, "centre_eV": -2.78, "lower_mark_eV": -4.8, "upper_mark_eV": -1.1}, "Si 3p": {"electrons_per_atom": 0.9, "centre_eV": -3.97, "lower_mark_eV": -4.7, "upper_mark_eV": -1.9}, "O 2p": {"electrons_per_atom": 5.0, "centre_eV": -2.26, "lower_mark_eV": -4.7, "upper_mark_eV": -0.6}}, "shares_within_0.3_eV_of_the_valence_band_top_percent": {"O 2p": 95, "Tm 5d": 2, "Si 3p": 1, "the rest": 2}, "shares_within_0.3_eV_of_the_conduction_band_bottom_percent": {"Tm 5d": 29, "O 2p": 5, "Si 3p": 2, "the rest": 64}, "shares_of_the_highest_filled_state_percent": {"O 2p": 96, "Tm 5d": 1, "the rest": 2}, "shares_of_the_lowest_empty_state_percent": {"Tm 5d": 21, "O 2p": 3, "Si 3p": 1, "the rest": 74}}, "ground_state": {"method": "r²SCAN", "program": "our DFT code", "energy_above_hull_meV_per_atom": 16, "magnetic_order_without_4f_moments": "none"}, "notes_on_the_results": {"notes": ["The rest of the states lies in shells that aren't named, such as most elements' outer s, or in no orbital, as between the atoms. At the conduction-band bottom it is so large that the named shells are a poor description. Most metals' empty p shells aren't projected on, so their neighbours' counts and shares take in part of that weight.", "The remaining notes are on the crystal's structure and ground state.", "The crystal lies 16 meV per atom above another structure of this formula, one built by analogy with a form of Er₂SiO₅, in space group C2/c."]}, "run_times": {"this_property": ["Our DFT code, r²SCAN single point with density of states (32 atoms, 48 k-points, 567-point k-mesh for the density of states): 48 s on 16 vCPUs (AMD EPYC)."]}}